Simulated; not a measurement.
{"material": "BaHg2Tl2", "space_group": "P4_2/mnm (136)", "method": "Plane-wave PAW DFT in our DFT code, on a perfect, fully ordered crystal, which may really be disordered, or stable only at another pressure or temperature. The main method, r²SCAN, relaxed it at 0 K within its space group, and searched its primitive cell for a lower electronic or magnetic state. Its Fermi surface is in r²SCAN, PBEsol, LAK (the meta-GGA of Lebeda, Aschebrock and Kümmel), HSE06 and r²SCAN with spin–orbit coupling, all from that structure and any moments, with no further search. Spin–orbit coupling is left out unless it's named. The interpolated bands were cut into sheets at a row of energies, for a thermal mean at 295 K, and Chambers's formula was summed over the electrons' semiclassical orbits on them, without magnetic breakdown. Except in any section on phonons, the scattering isn't calculated. Every state is assumed to have either the same mean free path λ or the same relaxation time, whose size then cancels from the weak-field Hall coefficient. In r²SCAN, PBEsol, LAK, HSE06 and r²SCAN with spin–orbit coupling the sheets are the program's coarser ones, since the run with the usual ones failed. The Hall tensors for assumed scattering in r²SCAN, PBEsol, LAK, HSE06 and r²SCAN with spin–orbit coupling, at 295 K, and any bands' parts of them, come instead from further runs, in which our own code summed the weak-field limit of Chambers's formula over the sheets' triangles, with no orbits. Those sheets were cut at the usual accuracy.", "definitions": "The Hall tensor R is that of E = (R B) × J, and is negative for electrons. Its mean is a third of its trace. The Hall density is 1/|eR|, from that mean, and counts the carriers only for a single round pocket. ρλ is the resistivity times an equal path, and its mean is that of the mean conductivity. The Hall mobility is the size of the mean R over the mean resistivity, so in an anisotropic metal it mixes directions. It's left out where the anisotropy is extreme, or puts it above the mobility for every choice of axes. The ballistic conductance is per area of the named plane. x lies along a, y in the plane of a and b, and z at right angles to both.", "tests": "Our tests, as shares of a Hall tensor's largest component (or of 0.5e-10 m³/C, if that is more), for assumed scattering: in the main method, finer meshes and sheets moved about 4,000 metals' tensors at 0 K by a median 0.3%, about one in 100 by over 10%, and the worst by 56%. Our own sum over the triangles stands in for the orbits where the usual sheets failed, where ρλ differs over tenfold between directions, or where the tensors at 0 and 295 K lie very far apart. In PBEsol, VASP with BoltzTraP2 repeated 131 cells of up to 8 atoms within a median 2.5% for equal paths and 5% for equal times, though a tenth were over about 20% off, and the worst 73%. The finer settings moved the mean transverse magnetoresistance at 100 T nm by a median 0.3% of itself and up to 20%, where it's over 0.001%. HSE06's k-mesh is twice as coarse as the others', and neither it nor the phonons' meshes were tested.", "lab_check": "Our Hall coefficients missed their lab check, which was fixed beforehand for equal paths. In 15 nonmagnetic compounds at room temperature, two of them silicides and none an aluminide, the main method's differed from the measured ones by a median 59%, with one sign wrong, and 5 of 14 elements' signs were wrong too. For equal times the compounds' differed by 57%, with no sign wrong. With the phonons' own scattering they differed by 39%, with no sign wrong, in the 14 that gave a value. Most of the measurements are of films or were read off figures, and three doubtful ones were left out. Other studies of three of our worst misses, which we looked for only afterwards, differ from those used by up to tenfold and lie nearer to ours, so these figures may overstate our errors up to twofold.", "doubts": ["Some of these results are doubtful; see the notes after them."], "with_the_phonons'_scattering": "Its phonons weren't calculated, so its stability is unchecked too.", "Hall_coefficient_at_295_K_for_assumed_scattering_1e-10_m3_C": {"r²SCAN": {"equal_mean_free_paths": {"field along a": -3.86, "field along c": 8.85, "mean": 0.377}, "equal_relaxation_times": {"field along a": -1.33, "field along c": 0.822, "mean": -0.615}}, "PBEsol": {"equal_mean_free_paths": {"field along a": -4.18, "field along c": 6.0, "mean": -0.783}, "equal_relaxation_times": {"field along a": -2.5, "field along c": -0.801, "mean": -1.94}}, "LAK": {"equal_mean_free_paths": {"field along a": -1.72, "field along c": 7.55, "mean": 1.37}, "equal_relaxation_times": {"field along a": -0.433, "field along c": 0.436, "mean": -0.143}}, "HSE06": {"equal_mean_free_paths": {"field along a": -6.22, "field along c": 9.22, "mean": -1.08}, "equal_relaxation_times": {"field along a": -2.77, "field along c": 3.0, "mean": -0.848}}, "r²SCAN with spin–orbit coupling": {"equal_mean_free_paths": {"field along a": -7.3, "field along c": 11.6, "mean": -0.996}, "equal_relaxation_times": {"field along a": -3.06, "field along c": 11.1, "mean": 1.65}}}, "its_mean_for_equal_paths": {"sign": "The methods disagree on its sign.", "range_across_methods_1e-10_m3_C": 2.45, "as_percent_of_their_mean_size": 270.0, "equal_times_give_the_opposite_sign_in": ["r²SCAN", "LAK", "r²SCAN with spin–orbit coupling"]}, "from_that_mean": {"PBEsol": {"sign": "as of electrons", "Hall_density_1e22_per_cm3": 7.97, "Hall_density_per_atom": 2.43, "Hall_mobility_for_each_nm_of_path_cm2_V_s": 0.255}, "HSE06": {"sign": "as of electrons", "Hall_density_1e22_per_cm3": 5.8, "Hall_density_per_atom": 1.77, "Hall_mobility_for_each_nm_of_path_cm2_V_s": 0.334}}, "by_band_in_r²SCAN_for_equal_paths": {"about": "The bands near the Fermi level, upwards in energy, but for those with next to no part. Two that a screw axis sticks together on a face of the zone count as one.", "bands": [{"percent_of_the_conductivity": 5.6, "part_of_the_mean_Hall_coefficient_1e-10_m3_C": 5.46}, {"percent_of_the_conductivity": 43.5, "part_of_the_mean_Hall_coefficient_1e-10_m3_C": -3.78}, {"percent_of_the_conductivity": 49.3, "part_of_the_mean_Hall_coefficient_1e-10_m3_C": 0.024}, {"percent_of_the_conductivity": 1.7, "part_of_the_mean_Hall_coefficient_1e-10_m3_C": -1.33}]}, "magnetoresistance": {"about": "The rise of the resistivity in a field, in % and to no finer than 0.001, for equal paths. It depends only on the field times the path. A mean is over fields and currents along x, y and z. These values have no lab check.", "transverse_mean": {"r²SCAN": {"100 T nm": 3.9, "1000 T nm": 62.0}, "PBEsol": {"100 T nm": 4.4, "1000 T nm": 69.0}, "LAK": {"100 T nm": 4.3, "1000 T nm": 66.0}, "HSE06": {"100 T nm": 3.7, "1000 T nm": 62.0}, "r²SCAN with spin–orbit coupling": {"100 T nm": 4.2, "1000 T nm": 64.0}}, "longitudinal_mean": {"r²SCAN": {"100 T nm": 2.1, "1000 T nm": 25.0}, "PBEsol": {"100 T nm": 2.4, "1000 T nm": 28.0}, "LAK": {"100 T nm": 2.3, "1000 T nm": 26.0}, "HSE06": {"100 T nm": 2.1, "1000 T nm": 25.0}, "r²SCAN with spin–orbit coupling": {"100 T nm": 1.3, "1000 T nm": 18.0}}, "in_r²SCAN_at_100_T_nm": {"field along x": {"current along x": 2.9, "current along y": 6.0, "current along z": 2.5}, "field along y": {"current along x": 6.0, "current along y": 2.9, "current along z": 2.5}, "field along z": {"current along x": 3.2, "current along y": 3.2, "current along z": 0.65}}}, "Fermi_surface": {"r²SCAN": {"rho_lambda_1e-16_ohm_m2": {"along a": 39.5, "along c": 22.3, "mean": 31.4}, "mean_speed_1e5_m_s": 5.01, "ballistic_conductance_1e15_S_m2": {"(001)": 0.287, "(100)": 0.201, "(110)": 0.204, "(101)": 0.281, "(111)": 0.272}}, "PBEsol": {"rho_lambda_1e-16_ohm_m2": {"along a": 37.5, "along c": 22.6, "mean": 30.7}, "mean_speed_1e5_m_s": 4.77, "ballistic_conductance_1e15_S_m2": {"(001)": 0.288, "(100)": 0.209, "(110)": 0.214, "(101)": 0.282, "(111)": 0.275}}, "LAK": {"rho_lambda_1e-16_ohm_m2": {"along a": 38.0, "along c": 21.0, "mean": 30.0}, "mean_speed_1e5_m_s": 4.79, "ballistic_conductance_1e15_S_m2": {"(001)": 0.306, "(100)": 0.211, "(110)": 0.213, "(101)": 0.296, "(111)": 0.287}}, "HSE06": {"rho_lambda_1e-16_ohm_m2": {"along a": 41.4, "along c": 22.3, "mean": 32.2}, "mean_speed_1e5_m_s": 5.73, "ballistic_conductance_1e15_S_m2": {"(001)": 0.284, "(100)": 0.192, "(110)": 0.196, "(101)": 0.277, "(111)": 0.268}}, "r²SCAN with spin–orbit coupling": {"rho_lambda_1e-16_ohm_m2": {"along a": 49.6, "along c": 24.4, "mean": 36.9}, "mean_speed_1e5_m_s": 3.88, "ballistic_conductance_1e15_S_m2": {"(001)": 0.253, "(100)": 0.165, "(110)": 0.16, "(101)": 0.247, "(111)": 0.239}}}, "at_0_K": {"Hall_coefficient_1e-10_m3_C": {"r²SCAN": {"equal_mean_free_paths": {"field along a": -7.0, "field along c": 6.56, "mean": -2.48}, "equal_relaxation_times": {"field along a": -3.09, "field along c": -1.63, "mean": -2.6}}}, "largest_change_of_a_component_with_finer_meshes_and_sheets_in_r²SCAN": {"equal_mean_free_paths": {"1e-10_m3_C": 0.033, "percent_of_the_largest_component": 0.5}, "equal_relaxation_times": {"1e-10_m3_C": 0.036, "percent_of_the_largest_component": 1.2}}}, "copper_calculated_likewise": {"Hall_coefficient_at_295_K_1e-10_m3_C": {"with_the_phonons'_scattering": {"r²SCAN": -0.399, "PBEsol": -0.389, "RPBE": -0.477}, "equal_mean_free_paths": {"r²SCAN": -0.357, "PBEsol": -0.358, "LAK": -0.35, "HSE06": -0.375}, "equal_relaxation_times": {"r²SCAN": -0.452, "PBEsol": -0.453, "LAK": -0.444, "HSE06": -0.472}}, "transverse_magnetoresistance_at_100_T_nm_percent": {"r²SCAN": 0.027, "PBEsol": 0.027, "LAK": 0.027, "HSE06": 0.028}}, "structure_in_r²SCAN": {"conventional_cell": {"lengths_A": [10.8648, 10.8648, 5.1644], "angles_deg": [90.0, 90.0, 90.0]}, "primitive_vectors_A": [[10.8648, 0.0, 0.0], [0.0, 10.8648, 0.0], [0.0, 0.0, 5.1644]], "fractional_sites": [["Ba", 0.1495, 0.1495, 0.0], ["Ba", 0.8505, 0.8505, 0.0], ["Ba", 0.3505, 0.6495, 0.5], ["Ba", 0.6495, 0.3505, 0.5], ["Hg", 0.4044, 0.4044, 0.0], ["Hg", 0.5956, 0.5956, 0.0], ["Hg", 0.0956, 0.9044, 0.5], ["Hg", 0.9044, 0.0956, 0.5], ["Hg", 0.1841, 0.8159, 0.0], ["Hg", 0.8159, 0.1841, 0.0], ["Hg", 0.6841, 0.6841, 0.5], ["Hg", 0.3159, 0.3159, 0.5], ["Tl", 0.1398, 0.5328, 0.0], ["Tl", 0.8602, 0.4672, 0.0], ["Tl", 0.9672, 0.6398, 0.5], ["Tl", 0.0328, 0.3602, 0.5], ["Tl", 0.3602, 0.0328, 0.5], ["Tl", 0.6398, 0.9672, 0.5], ["Tl", 0.5328, 0.1398, 0.0], ["Tl", 0.4672, 0.8602, 0.0]]}, "notes_on_the_results": {"doubts": ["In HSE06 the program warned of a possible lower state, with a gap or unpaired spins, though true metals can get that warning too. None was searched for.", "The mean Hall coefficient's sign depends on the scattering: r²SCAN's for equal paths is the opposite of that for equal times, and so may be wrong.", "In r²SCAN its bands' parts of the mean Hall coefficient for equal paths nearly cancel, so unequal scattering could change even its sign."]}, "run_times": ["r²SCAN relaxation of the crystal, with a search for lower electronic states, in our DFT code (20 atoms): 680 s on 32 vCPUs (Intel Xeon).", "r²SCAN Fermi sheets at 295 K, with their orbits in a magnetic field, in our DFT code, in which at least one calculation stopped for want of memory: 444 s on 16 vCPUs (Intel Xeon).", "r²SCAN Fermi sheets at 295 K, with their orbits in a magnetic field, in our DFT code (20 atoms): 174 s on 16 vCPUs (Intel Xeon).", "r²SCAN Fermi sheets at 0 K, with their orbits in a magnetic field, in our DFT code, 2 runs (20 atoms): 86 to 260 s each on 16 vCPUs (AMD EPYC 9755, Intel Xeon).", "PBEsol Fermi sheets at 295 K, with their orbits in a magnetic field, in our DFT code, in which at least one calculation stopped for want of memory: 302 s on 16 vCPUs (AMD EPYC).", "PBEsol Fermi sheets at 295 K, with their orbits in a magnetic field, in our DFT code (20 atoms): 112 s on 16 vCPUs (Intel Xeon).", "LAK Fermi sheets at 295 K, with their orbits in a magnetic field, in our DFT code, in which at least one calculation stopped for want of memory: 146 s on 16 vCPUs (AMD EPYC).", "LAK Fermi sheets at 295 K, with their orbits in a magnetic field, in our DFT code (20 atoms): 255 s on 16 vCPUs (Intel Xeon).", "HSE06 Fermi sheets at 295 K, with their orbits in a magnetic field, in our DFT code, in which at least one calculation stopped for want of memory: 197 s on 16 vCPUs (AMD EPYC).", "HSE06 Fermi sheets at 295 K, with their orbits in a magnetic field, in our DFT code (20 atoms): 124 s on 16 vCPUs (Intel Xeon).", "r²SCAN with spin–orbit coupling Fermi sheets at 295 K, with their orbits in a magnetic field, in our DFT code, in which at least one calculation stopped for want of memory: 685 s on 16 vCPUs (AMD EPYC).", "r²SCAN with spin–orbit coupling Fermi sheets at 295 K, with their orbits in a magnetic field, in our DFT code (20 atoms): 157 s on 16 vCPUs (AMD EPYC).", "r²SCAN Fermi sheets at 295 K, for the sum over their triangles, in our DFT code (20 atoms): 502 s on 16 vCPUs (AMD EPYC).", "PBEsol Fermi sheets at 295 K, for the sum over their triangles, in our DFT code (20 atoms): 979 s on 16 vCPUs (AMD EPYC 9755).", "LAK Fermi sheets at 295 K, for the sum over their triangles, in our DFT code (20 atoms): 661 s on 16 vCPUs (AMD EPYC).", "HSE06 Fermi sheets at 295 K, for the sum over their triangles, in our DFT code (20 atoms): 1,082 s on 16 vCPUs (Intel Xeon).", "r²SCAN with spin–orbit coupling Fermi sheets at 295 K, for the sum over their triangles, in our DFT code (20 atoms): 3,014 s on 16 vCPUs (Intel Xeon)."]}